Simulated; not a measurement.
{"formula": "Mn2NbGa", "space_group": "Fm-3m", "property": "magnetic moments under pressure", "method": {"name": "r²SCAN, from cells of slightly less and more volume with the shape and atoms relaxed, at 0 K", "program": "dft", "known_error": "In our tests of r²SCAN on three strongly magnetic metals, the net moment's fall with pressure was within 12% of the measured one in two of them, but three times too small in YFe₂, and in 29 crystals whose d ln m/d ln V was 1 or more, another meta-GGA found no magnetic order in half, and typically differed by a factor of two in the rest."}, "notes": ["r²SCAN can give V, Cr or Mn moments that are too large, or that the real metal lacks, and may then make it far too soft. In one test, on ten metals in which a third or more of the atoms were of those elements and had at least 1 μB, three bulk moduli were 24 to 43% below the measured ones, and the rest within 18%.", "The remaining notes are on the crystal's structure and ground state.", "r²SCAN can give a metal moments that are too large, or that the real one lacks, and can choose the wrong order.", "r²SCAN's large moments on Mn made several metals' volumes over 5% too large in our tests."], "structure": {"cell": {"a": 6.211}, "sites": [["Mn", "8c", 0.25, 0.25, 0.25], ["Nb", "4a", 0, 0, 0], ["Ga", "4b", 0.5, 0.5, 0.5]], "relaxed_in": "r²SCAN", "starting_structure": "a calculated one from the Materials Project"}, "values": {"log_moment_slope_with_log_volume": 1.03, "hydrostatic_bulk_modulus_GPa": 114}, "ground_state": {"method": "r²SCAN", "program": "dft", "energy_above_hull_meV_per_atom": 51, "magnetic_order": "ferrimagnetic"}, "notes_on_the_results": {"notes": ["With 2% less and more volume (steps of 0.02 in ln V), and the shape and atoms relaxed, in the same magnetic order, the pressure changes by +2.34 and −2.23 GPa, which is a bulk modulus of 114 GPa.", "The integral of the spin density's size, which is 2.12 μB per atom, changes by −2.14% when squeezed and by +1.99% when stretched, so d ln m/d ln V is 1.03. The net moment changes by −0.101 and +0.077 μB per formula unit."]}, "run_times": {"this_property": ["r²SCAN relaxation in a fixed cell, 3 runs (4 atoms, 15×15×15 k-mesh, spin-polarised, 1 step): 8 to 13 s each on 16 vCPUs (AMD EPYC), summing to 32 s."]}}